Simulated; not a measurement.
{"formula": "YbCrTeO6", "space_group": "P-31c", "property": "band gap and magnetic moments under pressure", "method": {"name": "r²SCAN+U (U = 1 eV on Cr), from cells of slightly less and more volume with the shape and atoms relaxed, at 0 K", "program": "dft", "known_error": "In our tests of r²SCAN on nine mostly stiff crystals without moments, the gap's dE/d ln V was on average 1.0 eV from the measured one and its dE/dP 7 meV per GPa, though a soft crystal's error per GPa can be many times that, and those tests say nothing of a magnet's slopes."}, "notes": ["The slopes leave out spin–orbit coupling, which can change them.", "The remaining notes are on the crystal's structure and ground state.", "r²SCAN binds trivalent Yb too weakly, by about 0.6 eV for each Yb atom beyond its usual error, and divalent YbCl₂ by 0.4, in our tests against measurement. It also puts Yb's filled 4f levels too high, which narrows the gap of a compound of divalent Yb or closes it.", "Beside the open 4f shell of trivalent Ce, Eu or Yb, the gap in r²SCAN+U usually opens at the 4f levels, and was 4 to 8 times too narrow in our tests on five oxides.", "r²SCAN+U can choose the wrong magnetic order, or give one to a crystal that really has none."], "caution": "Some of these results are doubtful; see the notes after them.", "structure": {"cell": {"a": 5.104, "c": 9.589}, "sites": [["Yb", "2b", 0, 0, 0], ["Cr", "2c", "1/3", "2/3", 0.25], ["Te", "2d", "2/3", "1/3", 0.25], ["O", "12i", -0.0079, 0.3554, 0.139]], "relaxed_in": "r²SCAN+U (U = 1 eV on Cr)", "starting_structure": "a calculated one from the Open Quantum Materials Database"}, "values": {"gap_slope_with_pressure_meV_per_GPa": 16.7, "gap_slope_with_log_volume_eV": -2.58, "least_direct_gap_slope_with_log_volume_eV": -2.52, "log_moment_slope_with_log_volume": -0.1, "hydrostatic_bulk_modulus_GPa": 154}, "ground_state": {"method": "r²SCAN+U", "program": "dft", "energy_above_hull_meV_per_atom": 0, "band_gap_eV": 0.35, "band_gap_with_spin_orbit_eV": 0.38, "magnetic_order": "antiferromagnetic", "kind_of_order_is_decided_in_this_method": false}, "notes_on_the_results": {"notes": ["With 1% less and more volume (steps of 0.01 in ln V), and the shape and atoms relaxed, in the same magnetic order, the pressure changes by +1.58 and −1.51 GPa, which is a bulk modulus of 154 GPa. Each 1% of volume changes a by 0.21% and c by 0.57%.", "The r²SCAN+U gap changes by +26 meV when squeezed and by −25 meV when stretched, so dE/d ln V is −2.58 eV and dE/dP is 16.7 meV per GPa.", "The least direct gap changes by +26 meV when squeezed and by −25 meV when stretched, so its dE/d ln V is −2.52 eV and its dE/dP is 16.3 meV per GPa.", "The integral of the spin density's size, which is 0.45 μB per atom, changes by +0.09% when squeezed and by −0.11% when stretched, so d ln m/d ln V is −0.10.", "Its elastic constants didn't settle whether the structure is mechanically stable, and these results are for it with its symmetry kept.", "The remaining notes are on the crystal's structure and ground state.", "The magnetic order is undecided, since the states that were compared may fill their orbitals differently.", "The ground state's band edges weren't searched for again with spin–orbit coupling, so its gap with that may be too wide."]}, "run_times": {"this_property": ["r²SCAN+U relaxation in a fixed cell, with its SCF unconverged, 7 runs (36 atoms, 90 k-points, spin-polarised): 5.2 to 7.5 min each on 16 vCPUs (AMD EPYC), summing to 44 min.", "r²SCAN+U relaxation in a fixed cell, 7 runs (36 atoms, 90 k-points, spin-polarised): from 12 min (1 step) to 34 min (6 steps) on 32 vCPUs (AMD EPYC), summing to 3.0 h.", "r²SCAN+U single point with band energies, with its SCF unconverged (36 atoms, 90 k-points, bands at 58 k-points, spin-polarised): 6.3 min on 16 vCPUs (AMD EPYC).", "r²SCAN+U single point with band energies, 3 runs (36 atoms, 90 k-points, bands at 58 k-points, spin-polarised): 7.9 to 9.1 min each on 16 vCPUs, summing to 26 min.", "Together these used 117 vCPU-hours."]}}